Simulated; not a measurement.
{"formula": "Rb2SrPuO6", "space_group": "Fm-3m", "property": "Bader charges", "method": {"name": "r²SCAN, with Bader's analysis of the density", "program": "our DFT code", "known_error": "In our tests on over 100 crystals, our DFT code's and VASP's mean charges of an element differed by 0.01 e in the median, and by about 0.3 e at most, in perchlorates, where our DFT code's match a calculation with all the electrons."}, "notes": ["A Bader charge is not an oxidation state: in a salt it's usually smaller, and in an alloy it also counts how the atoms share the space.", "Our own script averages the atoms' charges, and gives any maximum of the density on a bond between two like atoms of a non-metal or metalloid to those atoms.", "The values leave out spin–orbit coupling.", "The remaining notes are on the crystal's structure and ground state.", "The ground state's two gaps alone don't show whether spin–orbit coupling has inverted the bands.", "Where empty 5f levels set the gap, that in r²SCAN can be far narrower than a hybrid functional's, and we haven't tested it against measurement.", "With spin–orbit coupling a gap in r²SCAN is usually too narrow, unless the bands are inverted, so it needn't be nearer the real one than the gap without."], "values": {"mean_charges_e": {"Rb": 0.87, "Sr": 1.65, "Pu": 2.82, "O": -1.03}, "mean_basin_volumes_Å3": {"Rb": 24.5, "Sr": 16.8, "Pu": 12.3, "O": 16.0}}, "structure": {"cell": {"a": 8.861}, "sites": [["Rb", "8c", 0.25, 0.25, 0.25], ["Sr", "4a", 0, 0, 0], ["Pu", "4b", 0.5, 0.5, 0.5], ["O", "24e", 0.2786, 0, 0]], "relaxed_in": "r²SCAN", "starting_structure": "a calculated one from the Alexandria database"}, "ground_state": {"method": "r²SCAN", "program": "our DFT code", "energy_above_hull_meV_per_atom": 48, "magnetic_order": "none"}, "run_times": {"this_property": ["Our DFT code, r²SCAN single point with Bader charges (10 atoms, 6×6×6 k-mesh): 11 s on 4 vCPUs (Intel Xeon)."]}}